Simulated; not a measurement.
{"material": "amorphous Nb₇₄Te₂₆ oxide", "family": "optical oxide films and glasses", "design": {"base": "Nb", "second": "Te", "second_percent": 26, "third": null, "third_percent": 0, "fourth": null, "fourth_percent": 0}, "nominal_atomic_percent": {"Nb": 21.96, "O": 70.33, "Te": 7.72}, "method": "One cell of this glass, which learned potentials quenched from the melt and DFT then relaxed. One cell's values scatter about the glass's. Springs kept the hot anions from pairing. So fast a quench leaves more disorder than a real glass has, and the composition may really crystallise or unmix. VASP then calculated the cells in r²SCAN+rVV10 at one k-point, without spin. A cell counts as relaxed if no force is over 0.15 eV/Å. A learned potential proposes how the ions follow a strain or a field, and directions in which it slides are pinned. That can leave one cell's modulus a fifth too high. The moduli are Voigt's averages, an upper bound. Neighbours are counted within 1.32 times the cation's usual distance to its three nearest anions, and their means are over the cations. The mean bond length averages each kind of bond's median. The formation energy is from the elements' crystals and molecules, whose runs had their own cutoff and k-meshes, with no correction. The electrons' responses are plain r²SCAN's. The spectrum is of independent electrons on a finer mesh, with the empty bands raised by HSE06's shift. Tauc's line is fitted where α is 30,000 to 200,000 per cm, and no gap is given where it ends well below the cells' lowest transitions. The index is at 633 nm, from ε∞ in a finite field, with that spectrum's dispersion.", "check_against_measurements": {"summary": "Against measurements on dense films and bulk glasses of oxides and oxynitrides, this method's mean error, and its root-mean-square error in a change, were: density 1% low and 5% (45 cases); Young's modulus 18% low and 21% (29 cases); index 1% high and 3% (34 cases); dielectric constant κ 3% low and 37% (76 cases); Tauc gap 13% low and 23% (31 cases, and 1 with no value). Over amorphous materials of all sorts, they were 1% high and 2% for 50 bond lengths, and 1% high and 13% for 53 coordination numbers. No formation energy or thermal conductivity was compared.", "properties": {"density": {"bar": "met", "least_change_taken_as_resolved": "12%"}, "Young's modulus": {"bar": "missed, with an error in a change of 21% (23% among films), against a bar of 11% and 64% for predicting no change", "least_change_taken_as_resolved": "26%"}, "refractive index": {"bar": "missed, with an error in a change of 4.1% among films, against a bar of 3.5% and 19% for predicting no change", "least_change_taken_as_resolved": "7%"}, "dielectric constant κ": {"bar": "missed, with an error in a change of 37% (45% among films), against a bar of 15% and 90% for predicting no change", "least_change_taken_as_resolved": "57%"}, "Tauc gap": {"bar": "missed, with an error in a change of 23%, against a bar of 9% and 39% for predicting no change", "least_change_taken_as_resolved": "26%"}, "mean bond length": {"bar": "missed, with an error in a change of 2.7% among films, against a bar of 2% and 22% for predicting no change", "least_change_taken_as_resolved": "4%"}, "mean coordination number": {"bar": "missed, with an error in a change of 13% (15% among films), against a bar of 10% and 69% for predicting no change", "least_change_taken_as_resolved": "17%"}}}, "atoms_in_the_cell": {"Nb": 22, "O": 71, "Te": 8}, "density_g_per_cm3": 4.403, "youngs_modulus_gpa": 57.657, "mean_coordination": 5.1, "mean_bond_length_angstrom": 1.948, "formation_energy_ev_per_atom": -2.414, "static_dielectric_constant": 26.025, "refractive_index": 2.143, "tauc_gap_ev": 3.916, "bulk_modulus_gpa": 35.895, "shear_modulus_gpa": 23.394, "electronic_dielectric_constant": 4.331, "hse06_gap_between_levels_at_gamma_ev": 3.588, "failures": [], "structure_from_the_learned_potential": {"cubic_cell_side_angstrom": 11.625, "positions_angstrom": {"Nb": [[9.611, 5.469, 4.346], [8.859, 3.355, 7.56], [1.816, 0.628, 1.197], [5.551, 9.059, 10.388], [2.386, 9.241, 8.592], [2.298, 10.591, 4.461], [0.394, 7.76, 5.859], [0.179, 3.03, 0.618], [3.05, 3.569, 6.448], [4.919, 6.596, 7.079], [3.936, 4.808, 9.78], [6.601, 3.246, 4.811], [0.237, 5.208, 8.296], [1.32, 6.498, 10.907], [8.52, 1.891, 10.829], [5.728, 9.172, 4.839], [7.061, 0.309, 2.147], [6.456, 6.201, 2.53], [8.682, 6.735, 7.54], [8.189, 9.096, 2.341], [9.024, 9.934, 5.93], [4.297, 1.7, 3.472]], "O": [[2.957, 10.984, 0.248], [5.854, 4.997, 9.715], [6.371, 1.647, 3.669], [4.019, 9.694, 4.244], [10.852, 6.495, 7.241], [0.813, 7.524, 0.847], [4.727, 2.763, 5.21], [4.982, 0.408, 2.171], [1.57, 4.525, 7.012], [10.391, 7.096, 4.702], [3.504, 0.508, 4.651], [9.124, 0.148, 10.324], [4.026, 6.539, 8.684], [4.757, 8.287, 6.331], [9.23, 0.131, 5.393], [8.299, 10.544, 1.264], [0.266, 3.189, 2.433], [6.264, 7.593, 4.076], [8.883, 5.158, 6.022], [10.811, 9.288, 6.156], [1.884, 5.1, 9.464], [4.687, 3.355, 2.444], [4.161, 8.54, 0.056], [8.531, 4.985, 8.571], [10.082, 2.617, 11.51], [4.256, 9.438, 9.026], [6.706, 6.394, 7.336], [1.897, 8.045, 9.99], [9.738, 8.131, 1.514], [6.6, 10.172, 3.125], [2.467, 1.776, 6.996], [6.305, 7.46, 10.379], [7.288, 1.278, 0.537], [8.531, 3.18, 4.159], [8.347, 5.888, 3.015], [11.38, 6.281, 9.85], [1.392, 10.605, 9.124], [2.634, 1.728, 2.458], [1.891, 10.782, 2.694], [6.315, 4.891, 4.129], [7.19, 3.141, 6.592], [4.535, 5.988, 2.197], [8.474, 8.06, 6.276], [9.051, 10.441, 7.849], [1.245, 6.302, 4.94], [10.825, 3.751, 8.382], [5.778, 10.44, 0.3], [0.864, 0.199, 5.19], [6.643, 5.327, 0.856], [1.735, 2.18, 11.587], [3.829, 3.665, 8.34], [4.255, 3.727, 11.388], [3.148, 5.946, 11.391], [2.222, 3.497, 4.693], [1.354, 8.947, 4.738], [2.428, 10.534, 6.787], [4.154, 5.207, 6.113], [9.035, 9.387, 3.977], [8.773, 7.767, 8.997], [0.609, 4.749, 0.208], [11.045, 5.87, 2.56], [7.66, 3.573, 10.897], [11.141, 4.277, 4.615], [0.043, 0.732, 1.233], [6.968, 10.133, 5.808], [9.905, 2.414, 6.283], [1.567, 7.969, 7.331], [7.128, 10.015, 9.732], [6.926, 7.842, 1.64], [8.642, 0.838, 2.966], [8.44, 2.15, 8.867]], "Te": [[3.578, 4.512, 1.391], [9.012, 9.952, 9.663], [11.355, 7.727, 2.384], [7.399, 5.458, 10.69], [9.8, 1.691, 4.412], [1.205, 0.36, 7.067], [1.109, 4.734, 3.666], [4.225, 9.995, 1.309]]}}, "structure_relaxed_by_dft": {"cubic_cell_side_angstrom": 11.658, "positions_angstrom": {"Nb": [[9.643, 5.487, 4.342], [8.88, 3.403, 7.578], [1.814, 0.625, 1.217], [5.525, 8.998, 10.487], [2.411, 9.244, 8.626], [2.294, 10.64, 4.523], [0.412, 7.777, 5.864], [0.165, 3.023, 0.594], [3.124, 3.601, 6.426], [4.978, 6.621, 7.108], [3.965, 4.832, 9.803], [6.643, 3.278, 4.813], [0.287, 5.212, 8.244], [1.292, 6.486, 10.905], [8.508, 1.887, 10.858], [5.755, 9.212, 4.855], [7.058, 0.337, 2.206], [6.469, 6.236, 2.53], [8.742, 6.761, 7.536], [8.216, 9.142, 2.345], [9.063, 9.967, 5.941], [4.283, 1.743, 3.494]], "O": [[2.972, 11.01, 0.291], [5.895, 4.959, 9.737], [6.357, 1.667, 3.716], [4.036, 9.786, 4.349], [10.913, 6.522, 7.226], [0.735, 7.477, 0.819], [4.727, 2.829, 5.227], [4.995, 0.411, 2.205], [1.607, 4.563, 6.976], [10.426, 7.117, 4.686], [3.475, 0.573, 4.664], [8.929, 0.117, 10.32], [4.086, 6.562, 8.725], [4.847, 8.321, 6.386], [9.374, 0.11, 5.43], [8.318, 10.608, 1.294], [0.255, 3.209, 2.414], [6.212, 7.621, 4.05], [8.942, 5.178, 6.036], [10.83, 9.27, 6.179], [1.9, 5.107, 9.453], [4.706, 3.378, 2.442], [4.143, 8.557, 0.14], [8.57, 5.016, 8.596], [10.143, 2.502, 11.463], [4.272, 9.415, 9.099], [6.765, 6.397, 7.371], [1.906, 8.04, 9.997], [9.752, 8.151, 1.523], [6.599, 10.185, 3.13], [2.521, 1.808, 6.995], [6.256, 7.371, 10.494], [7.326, 1.335, 0.634], [8.563, 3.205, 4.158], [8.352, 5.953, 3.053], [11.432, 6.305, 9.798], [1.426, 10.615, 9.161], [2.652, 1.756, 2.451], [1.901, 10.872, 2.752], [6.338, 4.919, 4.129], [7.208, 3.201, 6.6], [4.549, 5.987, 2.161], [8.48, 8.067, 6.276], [9.004, 10.412, 7.877], [1.223, 6.312, 4.93], [10.866, 3.779, 8.327], [5.757, 10.451, 0.303], [0.871, 0.218, 5.281], [6.701, 5.347, 0.868], [1.739, 2.191, 11.636], [3.851, 3.723, 8.32], [4.316, 3.756, 11.423], [3.134, 5.931, 11.395], [2.225, 3.52, 4.678], [1.345, 8.992, 4.737], [2.47, 10.608, 6.828], [4.178, 5.261, 6.112], [9.045, 9.408, 3.992], [8.83, 7.817, 8.997], [0.563, 4.743, 0.144], [11.031, 5.861, 2.547], [7.727, 3.604, 10.957], [11.177, 4.28, 4.615], [0.041, 0.722, 1.244], [7.019, 10.173, 5.794], [9.889, 2.424, 6.27], [1.603, 7.986, 7.326], [7.122, 9.88, 9.78], [6.944, 7.882, 1.646], [8.616, 0.818, 3.101], [8.468, 2.209, 8.891]], "Te": [[3.604, 4.508, 1.375], [8.987, 9.928, 9.685], [11.358, 7.709, 2.376], [7.415, 5.479, 10.723], [9.847, 1.705, 4.44], [1.267, 0.402, 7.136], [1.097, 4.731, 3.662], [4.237, 10.044, 1.36]]}}, "run_times": ["melt and quench on the learned potential PET-MAD-S 1.6 (with VASP's single points, to correct its pressure), 6 runs (98 to 101 atoms): 7,244 to 8,759 s each on 4 vCPUs (AMD EPYC).", "r²SCAN+rVV10 relaxation in VASP, 6 runs (98 to 101 atoms): 591 to 1,454 s each on 16 vCPUs (AMD EPYC, Intel Xeon).", "r²SCAN response to a field in VASP, 4 runs (98 to 101 atoms): 3,383 to 5,213 s each on 16 vCPUs (AMD EPYC).", "r²SCAN response to a field in VASP (again, by damped steps, as the Born charges had missed their sum rule), 2 runs (101 atoms): 5,573 to 8,773 s each on 16 vCPUs (AMD EPYC, Intel Xeon).", "r²SCAN+rVV10 force constants in VASP, 4 runs (98 to 101 atoms): 537 to 1,259 s each on 16 vCPUs (AMD EPYC, Intel Xeon).", "r²SCAN+rVV10 elastic constants in VASP, 6 runs (98 to 101 atoms): 1,009 to 1,679 s each on 16 vCPUs (AMD EPYC, Intel Xeon).", "HSE06 levels in VASP, 4 runs (98 to 101 atoms): 355 to 476 s each on 16 vCPUs (AMD EPYC).", "r²SCAN optical spectrum in VASP, 4 runs (98 to 101 atoms): 955 to 1,503 s each on 16 vCPUs (AMD EPYC, Intel Xeon)."]}